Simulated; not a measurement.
{"material": "amorphous AlPO₄ on InGaAs₂", "family": "amorphous insulators on silicon, germanium and other cubic channels", "design": {"channel": "InGaAs2", "host": "P", "guest": "Al", "share": 0.5, "nitrogen": 0}, "what": "one periodic stack of amorphous AlPO₄ and InGaAs₂(001), with two interfaces", "formula": "Al26Ga24In24As40O116P26", "method": "A stack is periodic, with two abrupt interfaces on InGaAs₂(001), and has no native oxide, interlayer, hydrogen or fixed charge. Both of the channel's faces end in Ga and In. The insulator has just enough extra anions to take the electrons of the faces' cut bonds. The channel is an unstrained, ordered cell of eight atoms, and not a random alloy. The insulator was melted and quenched between the faces by the learned potential PET-MAD, with every mass set to 25 u, under restraints that keep the channel whole, its back bonds free of anions, the anions apart and the film unpolarised. Then r²SCAN relaxed it for up to about eight steps at one k-point, with the channel's inner planes held, and lined up the two sides by the potentials at their atoms. The insulator's edges are medians over 6 cells of the glass alone, which PET-MAD quenched and r²SCAN relaxed. They are from PBE0 with 1/ε∞ of exact exchange, in one snapshot of PET-MAD's zero-point and 300 K vibrations. The channel's edges are HSE06's at r²SCAN's lattice, with the valence edge raised as spin–orbit coupling raises r²SCAN's. The code is our DFT code, but for the channel's lattice and spin–orbit shift and the glass's ε∞, which are VASP's.", "check_against_measurements": {"summary": "This method failed its check, against internal photoemission from one group on 12 channels and photoemission from seven groups on silicon. Between channels, a change in the insulator's conduction edge over the channel's valence edge was 0.68 eV off (root mean square), where 0.5 was allowed and predicting no change gives 0.70. A change of insulator was 0.69 eV off for electrons, against 0.64, and 0.87 for holes, against 0.92. Without silica, both were about twice as far off as predicting no change. Against internal photoemission, the conduction edges of insulators other than silica lay 0.5 eV too low on silicon, on average, and 0.5 eV too high on germanium. Barriers for holes were 0.7 eV too high on average, and Al₂O₃'s and HfO₂'s on silicon 0.9 to 2.3 eV too high. Nine of the alloy channels weren't compared, SiGe among them. The channel's gap, which the barrier for electrons subtracts, is unchecked, as are the density, the permittivity and the bonds.", "properties": {}}, "caveats": ["The potential feels no long-range field, and it sets where the ions near the interface end up, and so the interface's dipole. Melting eight pairs again in r²SCAN moved their mean barriers by up to 0.7 eV, and the standard errors leave that out.", "A stack has a gap if r²SCAN gives it over 0.3 eV at its one k-point. The others are averaged in, and the mean is unsound if they are the majority.", "By our own rule, a cell is partly crystallised if its cations' strongest Bragg peak is over half a perfect crystal's. Glassy ones have 0.15 to 0.4 of it, and some lie between.", "The hybrid's gaps of these glasses can miss those of real films by about 2 eV either way. Silica's is 9.9 eV against a measured 8.9 (Afanas'ev and Stesmans, 2000)."], "against_photoemission": "This very pair wasn't compared. In the check's Al₂O₃ on InGaAs₂, the insulator's conduction edge over the channel's valence edge is 0.27 eV below one group's measured value, and the barrier for holes is 1.33 eV above what follows from that group's gap of the insulator. This design may miss by another amount.", "this_stack": {"electron_barrier_ev": 3.88, "hole_barrier_ev": 4.663, "r2scan_gap_at_one_k_point_ev": 1.37}, "mean_of_all_stacks": {"electron_barrier_ev": 4.843, "hole_barrier_ev": 3.701, "percent_with_a_gap": 60.0}, "partly_crystallised": false, "strongest_bragg_peak_of_the_cations": 0.219, "mean_atom_of_the_channel_faces": {"bonds_to_insulator_anions": 2.125, "bonds_to_insulator_cations": 0.062, "bonds_along_the_face": 0.0, "share_with_under_four_bonds": 0.062}, "largest_force_left_ev_angstrom": 0.104, "quench_ps": 13.8, "structure_from_learned_potential": {"lattice_angstrom": [[11.782, 0.0, 0.0], [0.0, 11.782, 0.0], [0.0, 0.0, 34.652]], "sites_fractional": [["Ga", 0.0037, 0.9932, 0.4167], ["In", 0.3039, 0.2684, 0.4275], ["Ga", 0.0357, 0.4947, 0.4255], ["In", 0.2341, 0.7055, 0.428], ["Ga", 0.5297, 0.0234, 0.419], ["In", 0.7458, 0.2077, 0.4357], ["Ga", 0.4779, 0.4721, 0.4086], ["In", 0.8083, 0.7511, 0.4281], ["As", 0.135, 0.364, 0.3833], ["As", 0.3956, 0.129, 0.3782], ["As", 0.1339, 0.8664, 0.3825], ["As", 0.3908, 0.6364, 0.3801], ["As", 0.632, 0.3602, 0.3838], ["As", 0.8914, 0.1358, 0.383], ["As", 0.6363, 0.8691, 0.3862], ["As", 0.9001, 0.61, 0.3822], ["Ga", 0.0077, 0.2575, 0.3402], ["In", 0.2547, 0.0034, 0.3397], ["Ga", 0.0051, 0.7507, 0.3405], ["In", 0.2512, 0.5022, 0.34], ["Ga", 0.5069, 0.2541, 0.3383], ["In", 0.7536, 0.0029, 0.341], ["Ga", 0.5114, 0.7619, 0.3404], ["In", 0.7492, 0.4998, 0.3407], ["As", 0.1151, 0.125, 0.2975], ["As", 0.385, 0.375, 0.2975], ["As", 0.1151, 0.625, 0.2975], ["As", 0.385, 0.875, 0.2975], ["As", 0.6151, 0.125, 0.2975], ["As", 0.885, 0.375, 0.2975], ["As", 0.6151, 0.625, 0.2975], ["As", 0.885, 0.875, 0.2975], ["Ga", 0.0, 0.0, 0.255], ["In", 0.25, 0.25, 0.255], ["Ga", 0.0, 0.5, 0.255], ["In", 0.25, 0.75, 0.255], ["Ga", 0.5, 0.0, 0.255], ["In", 0.75, 0.25, 0.255], ["Ga", 0.5, 0.5, 0.255], ["In", 0.75, 0.75, 0.255], ["As", 0.1151, 0.375, 0.2125], ["As", 0.385, 0.125, 0.2125], ["As", 0.1151, 0.875, 0.2125], ["As", 0.385, 0.625, 0.2125], ["As", 0.6151, 0.375, 0.2125], ["As", 0.885, 0.125, 0.2125], ["As", 0.6151, 0.875, 0.2125], ["As", 0.885, 0.625, 0.2125], ["Ga", 0.0, 0.25, 0.17], ["In", 0.25, 0.0, 0.17], ["Ga", 0.0, 0.75, 0.17], ["In", 0.25, 0.5, 0.17], ["Ga", 0.5, 0.25, 0.17], ["In", 0.75, 0.0, 0.17], ["Ga", 0.5, 0.75, 0.17], ["In", 0.75, 0.5, 0.17], ["As", 0.1151, 0.125, 0.1275], ["As", 0.385, 0.375, 0.1275], ["As", 0.1151, 0.625, 0.1275], ["As", 0.385, 0.875, 0.1275], ["As", 0.6151, 0.125, 0.1275], ["As", 0.885, 0.375, 0.1275], ["As", 0.6151, 0.625, 0.1275], ["As", 0.885, 0.875, 0.1275], ["Ga", 0.9948, 0.0009, 0.0867], ["In", 0.2498, 0.2508, 0.0888], ["Ga", 0.9944, 0.5084, 0.0857], ["In", 0.2536, 0.7494, 0.0833], ["Ga", 0.4964, 0.9948, 0.0847], ["In", 0.7455, 0.2566, 0.086], ["Ga", 0.4977, 0.5069, 0.0854], ["In", 0.7421, 0.7588, 0.0829], ["As", 0.1202, 0.3808, 0.0489], ["As", 0.3744, 0.1243, 0.0452], ["As", 0.1199, 0.8902, 0.0436], ["As", 0.3782, 0.6141, 0.0398], ["As", 0.6238, 0.3963, 0.044], ["As", 0.8605, 0.109, 0.047], ["As", 0.5993, 0.8759, 0.0374], ["As", 0.8795, 0.6315, 0.0415], ["Ga", 0.9874, 0.247, 0.0219], ["In", 0.2056, 0.0548, 0.0008], ["Ga", 0.9967, 0.7678, 0.0062], ["In", 0.2621, 0.4598, 0.9975], ["Ga", 0.5, 0.259, 0.0144], ["In", 0.6886, 0.0441, 0.9975], ["Ga", 0.4992, 0.7255, 0.9957], ["In", 0.7363, 0.5316, 0.993], ["O", 0.1093, 0.8275, 0.5082], ["O", 0.0871, 0.6757, 0.9766], ["O", 0.8909, 0.9389, 0.5228], ["O", 0.4994, 0.0341, 0.6587], ["O", 0.0617, 0.3416, 0.7624], ["O", 0.8032, 0.2767, 0.5923], ["Al", 0.3449, 0.3067, 0.6039], ["P", 0.8982, 0.6534, 0.7124], ["Al", 0.7122, 0.1235, 0.8393], ["Al", 0.4353, 0.899, 0.6605], ["O", 0.9865, 0.6442, 0.5617], ["O", 0.7119, 0.1188, 0.7901], ["O", 0.2871, 0.8434, 0.548], ["Al", 0.5892, 0.6451, 0.5594], ["Al", 0.1423, 0.1479, 0.8495], ["O", 0.4222, 0.381, 0.5678], ["Al", 0.0319, 0.5549, 0.8702], ["O", 0.8154, 0.0645, 0.471], ["O", 0.3343, 0.499, 0.8458], ["P", 0.6291, 0.8617, 0.8517], ["Al", 0.1319, 0.1475, 0.574], ["O", 0.296, 0.7515, 0.4826], ["P", 0.2623, 0.3832, 0.6763], ["O", 0.3346, 0.411, 0.6393], ["P", 0.3128, 0.9074, 0.7361], ["O", 0.1352, 0.5697, 0.833], ["O", 0.0779, 0.8622, 0.7843], ["Al", 0.5863, 0.1232, 0.5455], ["O", 0.7465, 0.4195, 0.6602], ["O", 0.2003, 0.0827, 0.9378], ["O", 0.009, 0.6847, 0.7325], ["O", 0.5962, 0.278, 0.5463], ["O", 0.5271, 0.4225, 0.8558], ["Al", 0.3584, 0.8163, 0.9117], ["O", 0.2787, 0.0342, 0.7312], ["P", 0.9953, 0.2559, 0.7322], ["P", 0.1702, 0.662, 0.9424], ["O", 0.3893, 0.1722, 0.9234], ["O", 0.5508, 0.7505, 0.5241], ["O", 0.3421, 0.8845, 0.7785], ["O", 0.7426, 0.8035, 0.8411], ["O", 0.342, 0.7929, 0.8633], ["Al", 0.9772, 0.8605, 0.4882], ["O", 0.3656, 0.9661, 0.9189], ["P", 0.7873, 0.9991, 0.5064], ["O", 0.6746, 0.7025, 0.4666], ["P", 0.5331, 0.1236, 0.63], ["O", 0.8213, 0.7609, 0.7101], ["O", 0.0631, 0.0106, 0.4707], ["O", 0.9186, 0.5914, 0.673], ["O", 0.5854, 0.1735, 0.9827], ["O", 0.1134, 0.1539, 0.5234], ["Al", 0.8618, 0.4606, 0.692], ["Al", 0.441, 0.3045, 0.935], ["P", 0.666, 0.7639, 0.5044], ["O", 0.6032, 0.1248, 0.4482], ["O", 0.8906, 0.3549, 0.9978], ["O", 0.1572, 0.2809, 0.8238], ["O", 0.7348, 0.3974, 0.8737], ["O", 0.2883, 0.2518, 0.682], ["Al", 0.6458, 0.511, 0.6383], ["Al", 0.7094, 0.2997, 0.629], ["O", 0.6499, 0.99, 0.8554], ["O", 0.3269, 0.8748, 0.6307], ["O", 0.6101, 0.2282, 0.857], ["O", 0.2636, 0.0329, 0.4969], ["O", 0.9211, 0.3072, 0.5315], ["O", 0.9197, 0.2705, 0.9334], ["O", 0.7731, 0.3278, 0.4808], ["O", 0.2009, 0.2834, 0.5901], ["O", 0.1147, 0.6018, 0.4493], ["P", 0.4281, 0.4864, 0.8776], ["P", 0.3089, 0.0782, 0.9112], ["O", 0.0846, 0.0356, 0.8248], ["O", 0.3776, 0.4195, 0.4417], ["Al", 0.2365, 0.1694, 0.719], ["O", 0.866, 0.8358, 0.9134], ["O", 0.8462, 0.4749, 0.9428], ["O", 0.2131, 0.8337, 0.7228], ["O", 0.4691, 0.5957, 0.8936], ["O", 0.9816, 0.8587, 0.8474], ["O", 0.398, 0.3431, 0.9816], ["O", 0.979, 0.3913, 0.5958], ["P", 0.1803, 0.3281, 0.7838], ["O", 0.5328, 0.5848, 0.6598], ["O", 0.0743, 0.1713, 0.9852], ["P", 0.8775, 0.9296, 0.9432], ["Al", 0.8188, 0.0636, 0.7645], ["O", 0.2583, 0.2509, 0.762], ["Al", 0.9248, 0.2767, 0.8798], ["O", 0.6977, 0.8917, 0.4985], ["P", 0.9237, 0.2889, 0.5764], ["O", 0.4602, 0.7595, 0.9451], ["O", 0.4318, 0.196, 0.6173], ["O", 0.1782, 0.0227, 0.5906], ["O", 0.8371, 0.1803, 0.8591], ["Al", 0.3902, 0.7987, 0.8172], ["O", 0.3714, 0.4054, 0.9054], ["O", 0.9019, 0.8711, 0.9825], ["O", 0.6246, 0.2, 0.65], ["O", 0.1051, 0.6211, 0.9071], ["O", 0.4144, 0.8822, 0.7105], ["O", 0.6071, 0.3971, 0.606], ["O", 0.8337, 0.5539, 0.7325], ["O", 0.5888, 0.8145, 0.8908], ["O", 0.5458, 0.7974, 0.649], ["Al", 0.1225, 0.407, 0.6106], ["P", 0.2244, 0.7757, 0.5176], ["O", 0.1472, 0.5471, 0.5959], ["O", 0.6622, 0.6392, 0.6104], ["O", 0.9515, 0.4275, 0.8751], ["O", 0.5856, 0.4992, 0.5447], ["O", 0.6152, 0.6424, 0.9717], ["O", 0.9317, 0.3368, 0.7054], ["O", 0.2695, 0.0982, 0.8698], ["O", 0.0592, 0.1987, 0.8873], ["O", 0.7026, 0.6117, 0.9031], ["Al", 0.0727, 0.8214, 0.7362], ["O", 0.1369, 0.3913, 0.6604], ["Al", 0.5839, 0.684, 0.9189], ["O", 0.5867, 0.0763, 0.5935], ["O", 0.5807, 0.3353, 0.9191], ["O", 0.9694, 0.4078, 0.4684], ["P", 0.3933, 0.0715, 0.4883], ["O", 0.9137, 0.183, 0.754], ["O", 0.7904, 0.9738, 0.7248], ["O", 0.9821, 0.9026, 0.7077], ["O", 0.3873, 0.1939, 0.4766], ["O", 0.1635, 0.184, 0.4538], ["O", 0.2341, 0.4503, 0.7866], ["O", 0.905, 0.7266, 0.4878], ["O", 0.8249, 0.9075, 0.6558], ["P", 0.2516, 0.5551, 0.8156], ["P", 0.1495, 0.0995, 0.4858], ["P", 0.5407, 0.684, 0.6302], ["O", 0.7211, 0.07, 0.5352], ["P", 0.8549, 0.8971, 0.6963], ["O", 0.3103, 0.6554, 0.7987], ["O", 0.4299, 0.9803, 0.4597], ["O", 0.5386, 0.8306, 0.8208], ["P", 0.0099, 0.9339, 0.8129], ["Al", 0.2308, 0.8866, 0.5943], ["O", 0.4628, 0.0644, 0.5259], ["O", 0.9021, 0.9771, 0.7945], ["Al", 0.0457, 0.1433, 0.9352], ["O", 0.191, 0.6559, 0.5378], ["P", 0.1108, 0.6551, 0.575], ["O", 0.1307, 0.7636, 0.5972], ["O", 0.2277, 0.7762, 0.9347], ["P", 0.9371, 0.3845, 0.9571], ["O", 0.9034, 0.6321, 0.8679], ["O", 0.9881, 0.1819, 0.5853], ["O", 0.087, 0.1864, 0.7132], ["O", 0.0576, 0.4217, 0.9567], ["P", 0.5491, 0.3875, 0.5628], ["O", 0.2603, 0.5732, 0.9529], ["O", 0.9749, 0.012, 0.9336], ["O", 0.9211, 0.8819, 0.4408], ["O", 0.8414, 0.4984, 0.5182], ["Al", 0.8808, 0.6404, 0.5262], ["P", 0.8743, 0.3894, 0.4969], ["O", 0.7671, 0.9963, 0.9471], ["Al", 0.8674, 0.779, 0.8667], ["O", 0.2832, 0.4521, 0.7107], ["P", 0.6201, 0.3405, 0.8769], ["Al", 0.8109, 0.5226, 0.8909], ["O", 0.7366, 0.6987, 0.5378], ["O", 0.4718, 0.6719, 0.5932]]}, "structure_after_r2scan": {"lattice_angstrom": [[11.782, 0.0, 0.0], [0.0, 11.782, 0.0], [0.0, 0.0, 34.652]], "sites_fractional": [["Ga", 0.9991, 0.9861, 0.4165], ["In", 0.2984, 0.2625, 0.4268], ["Ga", 0.0317, 0.4919, 0.4248], ["In", 0.2311, 0.703, 0.4283], ["Ga", 0.5263, 0.0227, 0.4163], ["In", 0.742, 0.2047, 0.4335], ["Ga", 0.4757, 0.4685, 0.4086], ["In", 0.8006, 0.7473, 0.4274], ["As", 0.1326, 0.3614, 0.3832], ["As", 0.3908, 0.127, 0.3766], ["As", 0.1317, 0.8625, 0.3828], ["As", 0.3915, 0.6363, 0.3812], ["As", 0.6298, 0.3586, 0.3833], ["As", 0.8927, 0.1332, 0.3834], ["As", 0.6341, 0.8665, 0.3863], ["As", 0.8974, 0.6073, 0.3821], ["Ga", 0.007, 0.2562, 0.3399], ["In", 0.2507, 0.9994, 0.3395], ["Ga", 0.0028, 0.7483, 0.3406], ["In", 0.251, 0.5023, 0.3408], ["Ga", 0.5052, 0.2534, 0.338], ["In", 0.7531, 0.0019, 0.3415], ["Ga", 0.5104, 0.7604, 0.3402], ["In", 0.7474, 0.4977, 0.3406], ["As", 0.1151, 0.125, 0.2975], ["As", 0.385, 0.375, 0.2975], ["As", 0.1151, 0.625, 0.2975], ["As", 0.385, 0.875, 0.2975], ["As", 0.6151, 0.125, 0.2975], ["As", 0.885, 0.375, 0.2975], ["As", 0.6151, 0.625, 0.2975], ["As", 0.885, 0.875, 0.2975], ["Ga", 0.0, 0.0, 0.255], ["In", 0.25, 0.25, 0.255], ["Ga", 0.0, 0.5, 0.255], ["In", 0.25, 0.75, 0.255], ["Ga", 0.5, 0.0, 0.255], ["In", 0.75, 0.25, 0.255], ["Ga", 0.5, 0.5, 0.255], ["In", 0.75, 0.75, 0.255], ["As", 0.1151, 0.375, 0.2125], ["As", 0.385, 0.125, 0.2125], ["As", 0.1151, 0.875, 0.2125], ["As", 0.385, 0.625, 0.2125], ["As", 0.6151, 0.375, 0.2125], ["As", 0.885, 0.125, 0.2125], ["As", 0.6151, 0.875, 0.2125], ["As", 0.885, 0.625, 0.2125], ["Ga", 0.0, 0.25, 0.17], ["In", 0.25, 0.0, 0.17], ["Ga", 0.0, 0.75, 0.17], ["In", 0.25, 0.5, 0.17], ["Ga", 0.5, 0.25, 0.17], ["In", 0.75, 0.0, 0.17], ["Ga", 0.5, 0.75, 0.17], ["In", 0.75, 0.5, 0.17], ["As", 0.1151, 0.125, 0.1275], ["As", 0.385, 0.375, 0.1275], ["As", 0.1151, 0.625, 0.1275], ["As", 0.385, 0.875, 0.1275], ["As", 0.6151, 0.125, 0.1275], ["As", 0.885, 0.375, 0.1275], ["As", 0.6151, 0.625, 0.1275], ["As", 0.885, 0.875, 0.1275], ["Ga", 0.9932, 0.9991, 0.0856], ["In", 0.2451, 0.2552, 0.0882], ["Ga", 0.9949, 0.5061, 0.0851], ["In", 0.2515, 0.7494, 0.0833], ["Ga", 0.4966, 0.9934, 0.0849], ["In", 0.7476, 0.2541, 0.0864], ["Ga", 0.4984, 0.5053, 0.0856], ["In", 0.7408, 0.7593, 0.082], ["As", 0.117, 0.381, 0.0452], ["As", 0.3674, 0.1169, 0.0466], ["As", 0.1134, 0.8823, 0.0415], ["As", 0.3766, 0.6114, 0.0402], ["As", 0.6251, 0.393, 0.0442], ["As", 0.8535, 0.1049, 0.0449], ["As", 0.5964, 0.8788, 0.0353], ["As", 0.8714, 0.6222, 0.041], ["Ga", 0.9825, 0.244, 0.0207], ["In", 0.1992, 0.0497, 0.0009], ["Ga", 0.9869, 0.757, 0.0053], ["In", 0.2735, 0.4535, 0.9962], ["Ga", 0.4933, 0.256, 0.0195], ["In", 0.6774, 0.0515, 0.9932], ["Ga", 0.4953, 0.7221, 0.9954], ["In", 0.7312, 0.5233, 0.9898], ["O", 0.1005, 0.8244, 0.5106], ["O", 0.0615, 0.6572, 0.973], ["O", 0.8807, 0.9357, 0.5217], ["O", 0.4977, 0.0181, 0.6597], ["O", 0.059, 0.3202, 0.7669], ["O", 0.7988, 0.2632, 0.5905], ["Al", 0.3361, 0.2925, 0.6076], ["P", 0.8956, 0.6391, 0.7087], ["Al", 0.6949, 0.1012, 0.8365], ["Al", 0.4324, 0.8835, 0.6625], ["O", 0.9783, 0.6378, 0.5641], ["O", 0.6998, 0.0828, 0.7876], ["O", 0.2786, 0.8341, 0.5501], ["Al", 0.585, 0.6316, 0.5604], ["Al", 0.1354, 0.1201, 0.8514], ["O", 0.4155, 0.3726, 0.5735], ["Al", 0.0143, 0.5302, 0.8696], ["O", 0.792, 0.0467, 0.4678], ["O", 0.2999, 0.4725, 0.8583], ["P", 0.617, 0.8409, 0.8522], ["Al", 0.1283, 0.1343, 0.5737], ["O", 0.2857, 0.7455, 0.4843], ["P", 0.2299, 0.3553, 0.6775], ["O", 0.3099, 0.3928, 0.6433], ["P", 0.308, 0.8815, 0.7377], ["O", 0.1168, 0.5403, 0.831], ["O", 0.0766, 0.8378, 0.784], ["Al", 0.5753, 0.112, 0.5458], ["O", 0.7488, 0.4016, 0.6602], ["O", 0.1887, 0.0676, 0.9382], ["O", 0.0032, 0.6668, 0.731], ["O", 0.583, 0.2661, 0.5479], ["O", 0.4993, 0.4002, 0.8549], ["Al", 0.34, 0.7989, 0.9137], ["O", 0.2655, 0.0061, 0.733], ["P", 0.9872, 0.2389, 0.7376], ["P", 0.15, 0.6449, 0.9406], ["O", 0.3807, 0.1532, 0.9257], ["O", 0.5425, 0.7319, 0.5242], ["O", 0.3354, 0.8544, 0.7796], ["O", 0.7323, 0.7872, 0.841], ["O", 0.3279, 0.7783, 0.8652], ["Al", 0.9698, 0.8547, 0.4886], ["O", 0.3537, 0.947, 0.9223], ["P", 0.7739, 0.9896, 0.5055], ["O", 0.6695, 0.6948, 0.4665], ["P", 0.5286, 0.1087, 0.6311], ["O", 0.826, 0.7493, 0.7019], ["O", 0.0555, 0.0036, 0.4708], ["O", 0.9228, 0.5691, 0.6713], ["O", 0.5622, 0.1814, 0.9776], ["O", 0.1178, 0.1437, 0.523], ["Al", 0.8624, 0.443, 0.6928], ["Al", 0.4653, 0.2657, 0.9421], ["P", 0.658, 0.7506, 0.505], ["O", 0.5913, 0.1356, 0.4428], ["O", 0.8789, 0.3421, 0.9951], ["O", 0.1564, 0.2504, 0.8258], ["O", 0.712, 0.3887, 0.863], ["O", 0.2619, 0.2251, 0.6819], ["Al", 0.6474, 0.4957, 0.6402], ["Al", 0.7097, 0.2831, 0.6288], ["O", 0.6316, 0.9703, 0.8543], ["O", 0.3227, 0.8629, 0.6328], ["O", 0.5937, 0.2141, 0.8466], ["O", 0.2593, 0.0191, 0.4929], ["O", 0.9089, 0.2896, 0.5282], ["O", 0.9015, 0.2468, 0.9316], ["O", 0.7676, 0.3295, 0.4772], ["O", 0.1961, 0.2701, 0.5893], ["O", 0.1108, 0.5988, 0.4485], ["P", 0.4128, 0.4601, 0.8836], ["P", 0.3007, 0.0604, 0.9134], ["O", 0.0802, 0.0074, 0.826], ["O", 0.3695, 0.4155, 0.4391], ["Al", 0.2227, 0.1422, 0.7212], ["O", 0.8546, 0.8219, 0.9125], ["O", 0.8245, 0.4506, 0.9388], ["O", 0.2144, 0.8023, 0.7228], ["O", 0.4558, 0.574, 0.8949], ["O", 0.972, 0.8303, 0.8458], ["O", 0.401, 0.3326, 0.9842], ["O", 0.9747, 0.3789, 0.5901], ["P", 0.1801, 0.3016, 0.7867], ["O", 0.5316, 0.5671, 0.6608], ["O", 0.0651, 0.162, 0.9844], ["P", 0.8636, 0.9145, 0.943], ["Al", 0.8159, 0.0406, 0.7642], ["O", 0.2534, 0.2252, 0.7628], ["Al", 0.9107, 0.251, 0.8781], ["O", 0.6851, 0.8798, 0.5015], ["P", 0.9179, 0.2742, 0.5731], ["O", 0.444, 0.7404, 0.9453], ["O", 0.4281, 0.1864, 0.6217], ["O", 0.1733, 0.0112, 0.5921], ["O", 0.8176, 0.16, 0.8572], ["Al", 0.3793, 0.7713, 0.82], ["O", 0.3803, 0.3776, 0.9143], ["O", 0.8844, 0.8557, 0.9822], ["O", 0.626, 0.1814, 0.6489], ["O", 0.091, 0.6061, 0.9036], ["O", 0.4122, 0.8659, 0.7122], ["O", 0.6062, 0.3831, 0.6077], ["O", 0.822, 0.5463, 0.7288], ["O", 0.5803, 0.7958, 0.8917], ["O", 0.5423, 0.7808, 0.6509], ["Al", 0.1142, 0.3927, 0.6085], ["P", 0.2146, 0.7695, 0.5193], ["O", 0.1395, 0.5352, 0.5965], ["O", 0.6604, 0.6242, 0.6119], ["O", 0.9336, 0.4019, 0.8723], ["O", 0.5777, 0.4854, 0.5465], ["O", 0.6089, 0.637, 0.9714], ["O", 0.9277, 0.3226, 0.7105], ["O", 0.2639, 0.0766, 0.8715], ["O", 0.0439, 0.1734, 0.8863], ["O", 0.6859, 0.5899, 0.9031], ["Al", 0.0731, 0.7985, 0.7359], ["O", 0.1096, 0.3622, 0.6577], ["Al", 0.5688, 0.6649, 0.919], ["O", 0.5714, 0.0604, 0.5931], ["O", 0.5862, 0.3019, 0.9129], ["O", 0.9685, 0.402, 0.4682], ["P", 0.3884, 0.0631, 0.4864], ["O", 0.9013, 0.1704, 0.759], ["O", 0.8005, 0.9603, 0.7213], ["O", 0.9921, 0.8849, 0.7059], ["O", 0.3798, 0.1863, 0.4761], ["O", 0.1577, 0.1743, 0.4523], ["O", 0.2406, 0.4196, 0.7918], ["O", 0.8984, 0.7207, 0.4893], ["O", 0.8445, 0.9073, 0.6517], ["P", 0.241, 0.5252, 0.8217], ["P", 0.146, 0.0901, 0.4845], ["P", 0.5388, 0.6677, 0.6319], ["O", 0.7107, 0.0652, 0.5338], ["P", 0.867, 0.8872, 0.6925], ["O", 0.309, 0.6215, 0.8058], ["O", 0.4312, 0.9755, 0.4577], ["O", 0.5273, 0.8031, 0.8219], ["P", 0.006, 0.9075, 0.8126], ["Al", 0.225, 0.8752, 0.597], ["O", 0.454, 0.0544, 0.5249], ["O", 0.902, 0.953, 0.7923], ["Al", 0.0327, 0.1271, 0.9354], ["O", 0.1799, 0.6489, 0.539], ["P", 0.1031, 0.6453, 0.5768], ["O", 0.126, 0.7513, 0.6001], ["O", 0.2068, 0.7607, 0.9347], ["P", 0.9195, 0.3648, 0.9532], ["O", 0.8867, 0.6096, 0.8669], ["O", 0.9827, 0.1678, 0.5822], ["O", 0.0731, 0.1629, 0.7181], ["O", 0.0381, 0.404, 0.9498], ["P", 0.5413, 0.3755, 0.5658], ["O", 0.241, 0.5572, 0.9506], ["O", 0.9627, 0.9955, 0.9344], ["O", 0.9185, 0.8726, 0.4402], ["O", 0.8415, 0.489, 0.519], ["Al", 0.8762, 0.6325, 0.5272], ["P", 0.8705, 0.3829, 0.4955], ["O", 0.7531, 0.9824, 0.9451], ["Al", 0.8557, 0.7577, 0.867], ["O", 0.2374, 0.4205, 0.7134], ["P", 0.6044, 0.3212, 0.8698], ["Al", 0.7899, 0.5006, 0.8875], ["O", 0.7294, 0.6849, 0.5384], ["O", 0.4699, 0.6584, 0.5948]]}, "definitions": "The barrier for holes is the channel's valence edge less the insulator's, and that for electrons is the insulator's conduction edge less the channel's. By our own rule, the glass's valence edge passes over one filled level for every 20 anions, which in oxides usually puts it 0.2 to 0.7 eV under the highest, and with nitrogen can put it further. Its conduction edge passes over up to as many empty levels that are spread over fewer than ten atoms.", "run_times": ["r²SCAN and HSE06 on the channel's crystal in our DFT code (8 atoms): 279 s on 16 vCPUs (AMD EPYC).", "melt, quench and vibrations of the glass with PET-MAD, 6 runs (114 atoms): 1,860 to 2,666 s each on 4 vCPUs (AMD EPYC, Intel Xeon).", "r²SCAN relaxation of the glass in our DFT code, 6 runs (114 atoms): 264 to 468 s each on 16 vCPUs (AMD EPYC, Intel Xeon).", "levels of the glass in our DFT code, once with HSE06 and twice with dielectric-dependent PBE0, 6 runs (114 atoms): 201 to 422 s each on 16 vCPUs (AMD EPYC).", "melt and quench of the insulator on the channel with PET-MAD, 10 runs (256 atoms): 673 to 1,844 s each on 16 vCPUs (AMD EPYC, Intel Xeon).", "r²SCAN relaxation of the stack in our DFT code, 10 runs (256 atoms): 275 to 717 s each on 16 vCPUs (AMD EPYC, Intel Xeon)."]}